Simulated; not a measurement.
{"formula": "Cs2PbS2", "space_group": "P2_1/c", "property": "Bader charges", "method": {"name": "r²SCAN+rVV10, with Bader's analysis of the density", "program": "our DFT code", "known_error": "In our tests on over 100 crystals, our DFT code's and VASP's mean charges of an element differed by 0.01 e in the median, and by about 0.3 e at most, in perchlorates, where our DFT code's match a calculation with all the electrons."}, "notes": ["Sites are numbered by element in the order of the structure's list, and are given only where an element's atoms differ by 0.05 e or more.", "A Bader charge is not an oxidation state: in a salt it's usually smaller, and in an alloy it also counts how the atoms share the space.", "Our own script averages the atoms' charges, and gives any maximum of the density on a bond between two like atoms of a non-metal or metalloid to those atoms.", "The values leave out spin–orbit coupling.", "The remaining notes are on the crystal's structure and ground state.", "The gap in r²SCAN+rVV10 is typically 20 to 30% too narrow, by our tests.", "With spin–orbit coupling a gap in r²SCAN+rVV10 is usually too narrow, so it needn't be nearer the real one than the gap without."], "caution": "The crystal's structure or ground state is in some doubt; see the notes after the results.", "values": {"mean_charges_e": {"Cs": 0.78, "Pb": 0.77, "S": -1.17}, "charges_of_unlike_sites_e": {"S1": -1.24, "S2": -1.09}, "mean_basin_volumes_Å3": {"Cs": 39.5, "Pb": 32.2, "S": 37.9}}, "structure": {"cell": {"a": 10.095, "b": 8.684, "c": 8.986, "beta": 107.46}, "sites": [["Cs", "4e", 0.0566, 0.2137, 0.0326], ["Cs", "4e", 0.3162, 0.6459, 0.9748], ["Pb", "4e", 0.3563, 0.1274, 0.8843], ["S", "4e", 0.1391, 0.5454, 0.2526], ["S", "4e", 0.432, 0.4874, 0.6776]], "relaxed_in": "r²SCAN+rVV10", "starting_structure": "a calculated one from the Alexandria database"}, "ground_state": {"method": "r²SCAN+rVV10", "program": "our DFT code", "energy_above_hull_meV_per_atom": 4, "magnetic_order": "none"}, "notes_on_the_results": {"notes": ["The remaining notes are on the crystal's structure and ground state.", "The crystal's relaxation moved far from the starting structure."]}, "run_times": {"this_property": ["Our DFT code, r²SCAN+rVV10 single point with Bader charges (20 atoms, 60 k-points): 26 s on 16 vCPUs (AMD EPYC)."]}}